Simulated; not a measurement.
{"formula": "Ag8CuF6", "space_group": "P-1", "property": "plasma frequency and Fermi velocity", "method": {"name": "r²SCAN", "program": "The DFT code and BoltzTraP2 26.3.1", "known_error": "In our tests on 28 metals, its plasma frequencies missed the measured ones by 13% in the median and were mostly too high, most of all in the magnets Fe and FeSn, at 1.7 and 2.6 times the measured."}, "notes": ["BoltzTraP2 interpolated the bands from 506 irreducible k-points. The sums over the Fermi surface are at 300 K, without spin–orbit coupling. The plasma frequency is Drude's, unscreened. All electrons are taken to have one mean free path λ, which isn't calculated. Correlations that make electrons heavier are left out.", "These are the figures of the magnetic order that is given, and can change much with that order.", "The remaining notes are on the crystal's structure and ground state.", "Without a U, r²SCAN can turn an insulating oxide or halide with moments into a metal.", "r²SCAN can give a metal moments that are too large, or that the real one lacks, and can choose the wrong order."], "caution": "The crystal's structure or ground state is in some doubt; see the notes after the results.", "values": {"plasma_frequency_eV": 3.35, "rms_fermi_velocity_1e5_m_per_s": 6.57, "resistivity_times_mean_free_path_1e-16_ohm_m2": 31.7, "lowest_plasma_frequency_eV": 1.79, "highest_plasma_frequency_eV": 4.02, "resistivity_times_mean_free_path_along_best_axis_1e-16_ohm_m2": 23.7, "resistivity_times_mean_free_path_along_worst_axis_1e-16_ohm_m2": 77.2, "spin_polarisation_of_current_percent": 9}, "structure": {"cell": {"a": 5.436, "b": 5.462, "c": 8.878, "alpha": 91.17, "beta": 106.09, "gamma": 119.75}, "sites": [["Ag", "2i", 0.0975, 0.8896, 0.6271], ["Ag", "2i", 0.2686, 0.7846, 0.3743], ["Ag", "2i", 0.3887, 0.6873, 0.0844], ["Ag", "2i", 0.4051, 0.5236, 0.6258], ["Cu", "1a", 0, 0, 0], ["F", "2i", 0.0205, 0.7364, 0.8657], ["F", "2i", 0.1537, 0.3063, 0.8378], ["F", "2i", 0.3963, 0.1271, 0.1402]], "relaxed_in": "r²SCAN", "starting_structure": "a calculated one from the Alexandria database"}, "ground_state": {"method": "r²SCAN", "program": "dft", "energy_above_hull_meV_per_atom": 82, "magnetic_order": "ferromagnetic", "kind_of_order_is_decided_in_this_method": false}, "notes_on_the_results": {"notes": ["The plasma frequency is 4.02 eV at 4° from [110], 3.78 at 5° from [1−10] and 1.79 normal to the ab plane, with a root mean square of 3.35.", "The resistivity times λ is 23.7 × 10⁻¹⁶ Ω m² at 2° from [110], 25.3 at 2° from [1−10] and 77.2 normal to the ab plane, with a harmonic mean of 31.7.", "The mean plasma frequency is 2.47 eV for the majority spin and 2.26 eV for the minority spin, which add in squares. In these sums the two spins have 0.07 and 0.08 states per eV and atom, with root-mean-square velocities of 7.18 and 6.02 × 10⁵ m/s. With one relaxation time, the current's spin polarisation is 9%, in favour of the majority spin.", "The remaining notes are on the crystal's structure and ground state.", "The crystal's relaxation began in space group R-3 with 15 atoms in the primitive cell, and didn't keep that symmetry.", "The magnetic order is undecided, since the lowest states are too close to rank with confidence."]}, "run_times": {"this_property": ["r²SCAN single point with band energies, 4 runs (15 atoms, 450 k-points, spin-polarised): from 71 s (bands at 203 k-points) to 2.4 min (bands at 320 k-points) on 16 vCPUs (Intel Xeon), summing to 7.6 min.", "BoltzTraP2, band interpolation and Boltzmann transport, 2 runs (15 atoms, 5 bands): 5 s (203 irreducible k-points) and 6 s (506 irreducible k-points) on 4 vCPUs (AMD EPYC).", "Together these used 2.0 vCPU-hours."]}}